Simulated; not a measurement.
{"formula": "Ni2Pd", "space_group": "Pnma", "property": "relaxed structure and formation energy", "method": {"name": "r²SCAN", "program": "dft", "known_error": "On magnetic metals in our tests, it missed measured formation enthalpies by 0.08 eV per atom and volumes by 2% on average. Its competing phases and elements may have used any of our builds. Put on one zero, their energies agreed within 0.13 meV per atom in nine of ten, but about one magnetic run in fifty ended in another state."}, "notes": ["A learned potential took the relaxation's first steps, and DFT finished it. No distortion of lower symmetry was looked for, except any that an order of spins or orbitals brings, so the crystal may be unstable against one.", "The hull is built from a list of measured and predicted phases of these elements, in the same method. Most of those were relaxed by a learned potential and then loosely by DFT, which in a few left the potential's cell as it was.", "In our tests the cohesive energies of 22 transition metals missed by 0.4 eV per atom on average, and a compound carries its elements' errors in proportion.", "The states at the Fermi level are averaged over about 0.1 eV.", "A label such as Ni1 counts that element's sites, in the structure's order.", "The formation energy is relative to ferromagnetic fcc Ni and fcc Pd (ferromagnetic in r²SCAN, unlike the real metal; the moments lower that metal by about 10 meV per Pd atom).", "r²SCAN can give a metal moments that are too large, or that the real one lacks, and can choose the wrong order."], "structure": {"cell": {"a": 4.507, "b": 4.226, "c": 7.668}, "sites": [["Ni", "4c", 0.1456, 0.25, 0.0079], ["Ni", "4c", 0.1843, 0.25, 0.325], ["Pd", "4c", 0.146, 0.25, 0.6544]], "relaxed_in": "r²SCAN", "before_relaxation": {"source": "a calculated one from the Alexandria database", "space_group": "Pnma", "cell": {"a": 4.595, "b": 4.239, "c": 7.732}, "sites": [["Ni", "4c", 0.1483, 0.25, 0.0031], ["Ni", "4c", 0.188, 0.25, 0.3247], ["Pd", "4c", 0.1434, 0.25, 0.6546]]}}, "values": {"formation_energy_eV_per_atom": 0.067, "energy_above_hull_meV_per_atom": 77, "cohesive_energy_eV_per_atom": 4.4, "band_gap_eV": 0.0, "states_at_fermi_level_per_eV_per_atom": 1.04, "unenhanced_sommerfeld_coefficient_mJ_per_K2_per_mol_of_atoms": 2.44, "density_g_per_cm3": 10.18, "volume_Å3_per_atom": 12.17, "magnetic_order": "ferromagnetic", "kind_of_order_is_decided_in_this_method": true, "net_moment_μB_per_formula_unit": 1.85, "dimensions_of_bonding": 3, "is_polar": false, "nearest_neighbours_Å": {"Ni–Ni": 2.44, "Ni–Pd": 2.53}, "neighbours": {"Ni1": "7 Ni at 2.44 to 2.75 Å and 5 Pd (3 at 2.57, 1 at 2.58 and 1 at 2.71 Å) [anticuboctahedron]", "Ni2": "7 Ni at 2.44 to 2.75 Å and 5 Pd (1 at 2.53, 2 at 2.59 and 2 at 2.60 Å) [anticuboctahedron]", "Pd": "10 Ni at 2.53 to 2.71 Å and 2 Pd at 2.69 Å [anticuboctahedron]"}, "lowest_mixture_of_other_formulas": [{"formula": "Ni", "share_of_atoms": 0.556}, {"formula": "NiPd3", "space_group": "P4/mmm", "share_of_atoms": 0.444, "formation_energy_eV_per_atom": -0.023, "structure_is_by_analogy": true}], "energy_above_that_mixture_meV_per_atom": 77}, "notes_on_the_results": {"notes": ["Another structure of this formula, one from Alexandria in space group I4/mmm, lies 30 meV per atom below the crystal. That structure has a formation energy of 0.036 eV per atom and 12.1 Å³ per atom, and is listed with 3 atoms in its primitive cell. On its own mesh of k-points, that structure's gap is zero in r²SCAN."]}, "run_times": {"relaxation_and_ground_state": ["The learned potential PET-OMat, first guess at the structure, which DFT may not use (12 atoms): 8 s on 4 vCPUs (Intel Xeon).", "r²SCAN single point, 2 runs (12 atoms): 16 s (320 k-points, light settings) and 43 s (72 k-points, spin-polarised) on 4 vCPUs (Intel Xeon).", "r²SCAN single point, 17 runs (spin-polarised): from 9 s (12 atoms, 320 k-points, light settings) to 92 s (24 atoms, 160 k-points, light settings) on 16 vCPUs, summing to 13 min.", "r²SCAN relaxation, 4 runs (spin-polarised): from 33 s (12 atoms, 240 k-points, 6 steps) to 5.0 min (24 atoms, 144 k-points, 8 steps) on 16 vCPUs, summing to 8.0 min.", "r²SCAN single point, 3 runs (12 atoms, 320 k-points, spin-polarised, light settings): 2.1 to 5.7 min each on 16 vCPUs (Intel Xeon), summing to 10 min.", "r²SCAN single point with band energies (12 atoms, 630 k-points, bands at 254 k-points, spin-polarised): 76 s on 16 vCPUs (Intel Xeon).", "Together these used 8.7 vCPU-hours."]}}